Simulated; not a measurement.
{"formula": "FeNi6Au", "space_group": "P4/mmm", "property": "magnetic moments under pressure", "method": {"name": "r²SCAN, from cells of slightly less and more volume with the shape and atoms relaxed, at 0 K", "program": "dft", "known_error": "In our tests of r²SCAN on three strongly magnetic metals, the net moment's fall with pressure was within 12% of the measured one in two of them, but three times too small in YFe₂, and in 29 crystals whose d ln m/d ln V was 1 or more, another meta-GGA found no magnetic order in half, and typically differed by a factor of two in the rest."}, "notes": ["The values leave out spin–orbit coupling.", "The remaining notes are on the crystal's structure and ground state.", "r²SCAN puts the magnetic metals Cr, Fe and Co too low in energy beside many of their compounds, so one that has been made can seem unstable, most of all where that element is among its competing phases.", "r²SCAN can give a metal moments that are too large, or that the real one lacks, and can choose the wrong order."], "values": {"log_moment_slope_with_log_volume": 0.78, "hydrostatic_bulk_modulus_GPa": 201}, "structure": {"cell": {"a": 3.594, "c": 7.162}, "sites": [["Fe", "1a", 0, 0, 0], ["Ni", "1c", 0.5, 0.5, 0], ["Ni", "1d", 0.5, 0.5, 0.5], ["Ni", "4i", 0, 0.5, 0.2345], ["Au", "1b", 0, 0, 0.5]], "relaxed_in": "r²SCAN", "starting_structure": "a guess, made by putting other elements into a known structure and scaling its cell"}, "ground_state": {"method": "r²SCAN", "program": "dft", "energy_above_hull_meV_per_atom": 54, "magnetic_order": "ferromagnetic"}, "notes_on_the_results": {"notes": ["With 2% less and more volume (steps of 0.02 in ln V), and the shape and atoms relaxed, in the same magnetic order, the pressure changes by +4.22 and −3.83 GPa, which is a bulk modulus of 201 GPa. Each 1% of volume changes a by 0.33% and c by 0.33%.", "The integral of the spin density's size, which is 1.08 μB per atom, changes by −1.64% when squeezed and by +1.50% when stretched, so d ln m/d ln V is 0.78. The net moment changes by −0.110 and +0.097 μB per formula unit."]}, "run_times": {"this_property": ["r²SCAN relaxation in a fixed cell, 5 runs (8 atoms, 968 k-points, spin-polarised): from 15 s to 30 s (both of those: 3 steps) on 16 vCPUs, summing to 1.8 min."]}}